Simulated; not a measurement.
{"formula": "Na2USnS4", "space_group": "P2/m", "property": "refractive index and optical absorption", "method": {"name": "r²SCAN by independent particles, moved to HSE06's gap, without excitons, local fields, phonons or spin–orbit coupling", "program": "dft", "known_error": "We have no test on magnets, and in our tests on 54 other crystals with direct gaps over 1.2 eV, it missed the refractive index measured below the gap by 3% on average."}, "notes": ["Spin–orbit coupling, which is left out, splits a partly filled f shell, and may change the gap and this spectrum markedly.", "The onsets share the error of HSE06's gap. We have no test on such magnets, and in our tests on four magnetic dioxides of actinides HSE06 missed the measured gap by 0.3 eV on average.", "The remaining notes are on the crystal's structure and ground state.", "A partly filled 5f shell has several states in r²SCAN, and a calculation can end in one that is up to 0.1 eV per atom above the lowest, with another gap and another ranking of the magnetic orders.", "The ground state's moments on uranium are the spins alone, without the orbital moments that spin–orbit coupling brings. The real moments on uranium, and their order, may be quite different, or they may vanish.", "r²SCAN puts the filled 5f levels of uranium too high and the empty ones too low, so the real gap may be much wider than r²SCAN's.", "With spin–orbit coupling a gap in r²SCAN is usually too narrow, so it needn't be nearer the real one than the gap without.", "r²SCAN can choose the wrong magnetic order, or give one to a crystal that really has none."], "caution": "Some of these results are doubtful; see the notes after them.", "values": {"refractive_index_at_long_wavelengths": 2.51, "electronic_permittivity": 6.29, "refractive_index_at_589_nm": 2.83, "refractive_index_at_589_nm_by_polarisation": {"nearly perpendicular to the bc plane": 2.47, "at 3° from c": 2.94, "along b": 3.04}, "birefringence_at_long_wavelengths": 0.338, "birefringence_at_589_nm": 0.566, "abbe_number": null, "onset_of_direct_absorption_at_1_per_μm_eV": 2.12, "onset_above_band_gap_eV": 0.31, "onset_of_direct_absorption_at_10_per_μm_eV": 2.47, "direct_absorption_at_589_nm_per_μm": 0.94, "efficiency_of_an_ideal_solar_cell_0.5_μm_thick_by_direct_absorption_percent": 17.3}, "structure": {"cell": {"a": 6.906, "b": 4.081, "c": 7.178, "beta": 109.49}, "sites": [["Na", "1a", 0, 0, 0], ["Na", "1f", 0, 0.5, 0.5], ["U", "1e", 0.5, 0.5, 0], ["Sn", "1g", 0.5, 0, 0.5], ["S", "2m", 0.271, 0, 0.7679], ["S", "2n", 0.2708, 0.5, 0.2343]], "relaxed_in": "r²SCAN", "starting_structure": "a calculated one from the Alexandria database"}, "ground_state": {"method": "r²SCAN", "program": "dft", "energy_above_hull_meV_per_atom": 40, "magnetic_order": "antiferromagnetic"}, "notes_on_the_results": {"notes": ["Every transition is moved up by 1.00 eV, which makes the least direct gap 1.89 eV, as in HSE06. The band gap in HSE06 is 1.80 eV, and without phonons nothing is absorbed between the two.", "The transition across r²SCAN's least direct gap is forbidden or nearly so: its Kane energy 2|p|²/m is under 0.01 eV. No transition at that point up to 3.0 eV higher has a mean Kane energy of 1 eV.", "Some polarisation reaches 1 per μm at 2.04 eV, and at 2.24 eV all of them do, a spread of 0.20 eV. The first polarisation lies along b and the last at 46° from c, 90° apart.", "Up to 9 eV, the mean ε₂, smoothed by 0.1 eV, has peaks of 3.4 at 2.6 eV, 9.8 at 4.7 eV and 8.7 at 6.4 eV.", "Light of 589 nm lies above the direct gap, so the index there is the real part of a complex one, which we haven't tested and which can change fast with the wavelength. The mean index rises by 0.2559 from 656 to 486 nm, for an Abbe number of 7.1, which doesn't count, since the crystal absorbs at or near those wavelengths.", "Sunlight (AM1.5G) offers 19.5 mA/cm² above the band gap of 1.80 eV, of which a film 500 nm thick on a mirror, with no reflection at its front, absorbs 12.6 by direct transitions. With only the radiative loss of a perfect absorber with that gap, a film's efficiency would be 17.3%. That is as uncertain as the absorption near the edge.", "The shift exceeds the gap that it corrects, so the strength of the absorption near the edge is uncertain. Where that absorption is strong, the index is uncertain too, even at long wavelengths. In a magnet one shift for all transitions is crude, and those within an ion's own shell, which colour many such crystals, are missing. With uranium, spin–orbit coupling could lower the edge by anything from almost nothing to about 1.2 eV, and no value from this spectrum is corrected for that. If p, d or f levels of uranium form a band edge, spin–orbit coupling mixes them, which can brighten a weak or forbidden transition, though not one that parity forbids, and can shrink the spread between polarisations. r²SCAN misplaces the f levels of uranium, so the transitions from or to them are unreliable."]}, "run_times": {"this_property": ["HSE06 single point with band energies, 2 runs (16 atoms, 18 k-points, bands at 7 k-points, spin-polarised): 15 to 21 min each on 16 vCPUs (Intel Xeon).", "PBEsol+U single point, 3 runs (16 atoms, 8 k-points, spin-polarised): 22 s to 2.9 min each on 4 vCPUs (Intel Xeon), summing to 4.2 min.", "PBEsol+U search for the lowest filling of the orbitals (16 atoms, 8 k-points, spin-polarised, light settings): 9.0 min on 4 vCPUs (Intel Xeon).", "r²SCAN single point with independent-particle optics, 2 runs (16 atoms, 120 k-points, spin-polarised): 47 s (1 k-point for the optics, 48 empty bands) and 8.9 min (95 empty bands, k·p interpolation between the k-points) on 16 vCPUs (Intel Xeon).", "Together these used 13 vCPU-hours."]}}